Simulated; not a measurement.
{"what": "Modifying a surface, as before an etch: added HF, on hydroxylated bixbyite Y₂O₃(111), with 3.1 bridging OH per nm²", "coverage": "6 HF molecules in the cell, which is 3.1 per nm², or 6 for each (1×1) cell of the unreconstructed face", "series": "The coverage changes, through 1, 2, 4, 6 and 8 in the cell.", "method": "Plane-wave PAW DFT in our DFT code, with a smooth cutoff centred on 570 eV, a Γ-centred 2×2 mesh, a dipole correction, and Gaussian smearing of 0.02 eV, extrapolated to zero. Slabs and gases were relaxed in r²SCAN+rVV10. RPBE, rev-vdW-DF2 and HSE06 are single points on the r²SCAN+rVV10 structures and lattice, and of those only rev-vdW-DF2 has dispersion. The cell keeps the untreated lattice, so a modified layer can be strained. Energies have no zero-point, thermal or spin–orbit terms, and none is a barrier. Each slab's energy had a search for lower electronic states, spin-polarised ones included (a lighter one in HSE06). Each gas is the lowest of a few shapes, in each functional's own lowest spin, which needn't be the measured ground state.", "starting_surface": "Y₄₈H₁₂O₇₈, over 194.0 Å². The slab was cut from the bulk crystal, with 3 trilayers, of which the lowest is held. Water was split on it, at places that were sought with the learned potential PET-MAD and ranked in r²SCAN+rVV10. Its back has the same ending, which is held too.", "search": "Basin hopping with short anneals, on the learned potentials PET-MAD-XS and PET-MAD-S (1.6), which have no spin, tried 10,597 structures, with the added atoms on the surface, in its bonds and beneath it. From the lowest, 200 more were tried on another learned potential. The lowest structures with other added elements were also tried here, first on a learned potential. The surface's own atoms could move, but none was added or lost. A structure didn't count if a molecule had come off (but for a hydride that hydrogen bonds hold), if two like added atoms had bonded, if one lay among the held atoms, or if it stood over 6 Å above the starting top. DFT calculated 17 of them and relaxed 12, with PET-MAD-S choosing the optimiser's steps. The lowest in this cell needn't be the real surface's form, nor one that it can reach.", "known_errors": "This surface's values haven't been checked against measurements. On elemental metals, r²SCAN+rVV10 overbound 14 measured adatoms by a mean 12% of their bonds (0.41 eV), and RPBE erred by 5%. Against nine measured enthalpies of reactions among main-group gases, the bare electronic energies were off by a mean 2% (0.16 eV) in r²SCAN+rVV10, 8% in RPBE, 5% in rev-vdW-DF2 and 2% in HSE06. Against four of tungsten's fluorides, which also lack spin–orbit coupling, r²SCAN+rVV10 overbound by a mean 7% (0.9 eV). Removal energies haven't been checked against measurements, and aren't etch rates. They can jump by several eV between coverages, with how well the hole heals. Of about 1,600 whose remaining atoms another calculation also reached, a fifth were over 10% lower with the rest in its lowest known form. RPBE's removal energies can be far below the others'. In one test each on Si, TiN and HfO₂, relaxing the slabs in RPBE at its own volume raised them by 1, 5 and 19% (up to 0.65 eV), which closed under a fifth of that difference. A second search, twice as hard and from another seed, ended over 0.05 eV a cell above or below the first in 3 of 78 plain overlayers, and in 33 of 76 rebuilt layers. Those 33 differed by a median 3% of the mean reaction energy (0.04 eV), and four by over 10%. On the same structures and one k-point, VASP differed from our DFT code by a mean 0.7% in both 173 reaction energies (0.01 eV) and 100 removal energies (0.03 eV). Lower structures can still have been missed. A rebuilt layer's shift of levels depends on the structure that its search ended in, which all the methods share. In 76 such layers a second search moved it by a mean 22% (0.24 eV) in r²SCAN+rVV10, and by up to 2 eV, with a change of sign. It moved 78 plain overlayers' shifts by a mean 4%, and seven of those by 0.05 to 0.5 eV.", "lowest_structure_in_r²SCAN+rVV10": "Back bonds broken in the cell: 1. Added atoms that lie beneath a neighbour, other than H on N, O or a halogen: 3. Still whole: 0 of the 6 HF.", "reaction_energies_eV (negative is downhill)": [{"reaction": "HF(g) → HF(surface, split or whole)", "mean_from_the_starting_surface": {"r²SCAN+rVV10": -2.39, "RPBE": -1.57, "rev-vdW-DF2": -2.1, "HSE06": -2.06}, "methods_on_its_sign": "they agree", "mean_from_4_to_6_in_the_cell": {"r²SCAN+rVV10": -2.23, "RPBE": -1.49, "rev-vdW-DF2": -1.97, "HSE06": -1.96}}], "taking_off_an_atom": {"about": "The energy to take one atom of the surface into the gas, alone or with ligands from within 5 Å. PET-MAD-S ranked up to 12 unlike atoms that have enough within that reach, mostly with only their own and the nearest others, and DFT relaxed what the easiest of those left behind. That had no further search, so each value is an upper bound on its reaction's energy in this cell. A lone atom was taken from a modified site. Bonds and moves are net changes, since a like atom can drop into the hole. Only these products were tried.", "from_this_surface": [{"leaves_as": "YF₃(g)", "its_unpaired_electrons_in_r²SCAN+rVV10": 0, "energy_eV": {"r²SCAN+rVV10": 7.48, "RPBE": 4.24, "rev-vdW-DF2": 6.53, "HSE06": 6.1}, "methods_on_the_sign": "they agree", "bonds_cut": {"Y–O": 6, "Y–F": 9}, "its_ligands": "It had none of its 3 ligands, and took 3 from other atoms.", "atoms_tried": 7, "largest_move_of_the_rest_Å": 1.89}, {"leaves_as": "H₂O(g)", "its_unpaired_electrons_in_r²SCAN+rVV10": 0, "energy_eV": {"r²SCAN+rVV10": 1.66, "RPBE": 0.71, "rev-vdW-DF2": 1.38, "HSE06": 1.25}, "methods_on_the_sign": "they agree", "bonds_cut": {"Y–O": 3, "O–H": 1}, "net_bonds_gained_by_the_rest": {"Y–F": -1}, "its_ligands": "It had 1 of its 2 ligands, and took 1 from other atoms.", "atoms_tried": 12, "largest_move_of_the_rest_Å": 2.22}]}, "the_modified_layer": {"about": "All in r²SCAN+rVV10, as means over each group. For the surface's own atoms, two numbers are the values before and after the modification. Bonds are judged by distance. A back bond joins two of the starting surface's atoms, other than H and terminal groups, and counts as broken once it's 25% longer or another atom has gone into it. ICOHP (more negative for a stronger covalent bond, and not a bond energy) and the bond order ICOBI come from our DFT code's own, still provisional projection, and compare only between bonds of the same elements. Bader's charges are left out where their basins are in doubt. Löwdin's depend on the projection, and show only trends. An H on an anion can lie near enough to Y to count as bonded to it, here and in the removals, which is only a contact.", "added_atoms": [{"atoms": "3 F, bonded to 4 Y, with at least one of those over 0.6 Å above it", "height_over_those_Å": 0.17, "Bader_charge_e": -0.84, "Löwdin_charge_e": -0.44, "F–Y": {"length_Å": 2.359, "range_Å": [2.2, 2.57], "ICOHP_eV": -2.3, "ICOBI": 0.22}}, {"atoms": "2 F, bonded to 3 Y", "height_over_those_Å": 0.36, "Bader_charge_e": -0.85, "Löwdin_charge_e": -0.5, "F–Y": {"length_Å": 2.378, "range_Å": [2.25, 2.45], "ICOHP_eV": -2.42, "ICOBI": 0.25}}, {"atoms": "1 F, bonded to 1 Y", "height_over_those_Å": 2.15, "Bader_charge_e": -0.83, "Löwdin_charge_e": -0.6, "F–Y": {"length_Å": 2.195, "ICOHP_eV": -3.93, "ICOBI": 0.43}}, {"atoms": "6 H, bonded to 1 O", "height_over_those_Å": 0.88, "Bader_charge_e": 0.57, "Löwdin_charge_e": 0.39, "H–O": {"length_Å": 0.964, "ICOHP_eV": -9.37, "ICOBI": 0.81}}], "lowest_and_highest_added_atom_over_the_starting_top_Å": [-4.7, -0.1], "mean_distance_to_the_nearest_like_added_atom_Å": {"F": 4.78, "H": 3.84}, "the_surface's_atoms": [{"atoms": "6 O, bonded to 1 H of the added atoms", "rise_Å": 0.49, "Bader_charge_e": [-1.46, -1.36], "change_of_Löwdin_charge_e": 0.0, "back_bonds_an_atom": {"before": 3.0, "kept": 2.8, "broken": 0.2}, "kept_back_bonds": {"to": "Y", "length_Å": [2.221, 2.462], "ICOHP_eV": [-4.35, -2.56], "ICOBI": [0.608, 0.318]}}, {"atoms": "17 Y, bonded to 1 F of the added atoms", "rise_Å": -0.01, "Bader_charge_e": [2.21, 2.25], "change_of_Löwdin_charge_e": 0.04, "back_bonds_an_atom": {"before": 5.8, "kept": 5.8}, "kept_back_bonds": {"to": "O", "length_Å": [2.301, 2.333], "ICOHP_eV": [-3.54, -3.28], "ICOBI": [0.477, 0.433]}}, {"atoms": "1 Y, bonded to 2 F of the added atoms", "rise_Å": -0.03, "Bader_charge_e": [2.24, 2.27], "change_of_Löwdin_charge_e": 0.04, "back_bonds_an_atom": {"before": 6.0, "kept": 5.0, "broken": 1.0}, "kept_back_bonds": {"to": "O", "length_Å": [2.346, 2.412], "ICOHP_eV": [-3.16, -2.89], "ICOBI": [0.425, 0.384]}}], "broken_back_bonds_in_the_cell": 1}, "levels_eV": {"about": "The edges are the highest filled and lowest empty levels on the mesh, from the vacuum over the top face. The whole slab's are often states of its untreated back, so the upper half's take only levels with a third or more of their weight above about the starting slab's middle, and can jump by 1 eV or more as a level crosses that share. They are a thin slab's, which may be surface states, and aren't the bulk's ionisation energy or electron affinity.", "edges": {"r²SCAN+rVV10": {"before": {"whole_slab": [-5.11, -1.26], "upper_half": [-5.11, -1.26]}, "after": {"whole_slab": [-4.7, -1.02], "upper_half": [-5.21, -1.02]}}, "HSE06": {"before": {"whole_slab": [-5.78, -1.14], "upper_half": [-5.78, -1.14]}, "after": {"whole_slab": [-5.35, -1.01], "upper_half": [-5.87, -1.01]}}}, "rise_of_the_vacuum_level_over_the_held_atoms'_potential": {"r²SCAN+rVV10": -0.41, "RPBE": -0.36, "rev-vdW-DF2": -0.4, "HSE06": -0.42}}, "other_structures": {"others_that_r²SCAN+rVV10_relaxed_to_within_0.01_to_0.2_eV_a_cell": 5, "some_with_other_sites_or_bonds (which needn't be the next lowest)": [{"r²SCAN+rVV10_energy_above_this_one_eV_a_cell": 0.02, "added_atoms": "6 H bonded to 1 O; 2 F bonded to 3 Y; 2 F bonded to 4 Y; 2 F bonded to 4 Y, with at least one of those over 0.6 Å above it. Broken bonds of the surface's own: 0."}, {"r²SCAN+rVV10_energy_above_this_one_eV_a_cell": 2.12, "added_atoms": "6 H bonded to 1 O; 3 F bonded to 1 Y; 2 F bonded to 3 Y; 1 F bonded to 4 Y. Broken bonds of the surface's own: 0."}]}, "structure": {"about": "Relaxed in r²SCAN+rVV10, in Cartesian Å, and without its 40 deepest atoms.", "cell": [[14.966, 0.0, 0.0], [-7.483, 12.961, 0.0], [0.0, 0.0, 30.0]], "added": ["H 7.19 8.72 12.55", "H 11.42 2.41 12.55", "F 4.05 6.56 12.55", "H -2.08 11.89 12.36", "H -1.76 5.22 12.34", "H 3.89 8.40 12.15", "H 5.51 5.60 12.06", "F -0.01 8.66 11.36", "F 5.63 7.62 9.95", "F 5.45 1.04 9.79", "F 11.31 4.19 9.76", "F -7.47 12.95 7.95"], "others": ["H -3.65 8.62 12.63", "H 1.81 11.79 12.60", "H 3.77 1.82 12.54", "H 2.01 5.63 12.47", "H -0.27 1.89 12.42", "H 5.99 11.68 12.40", "O -3.82 8.67 11.68", "O 1.91 12.00 11.67", "O 1.64 5.30 11.65", "O 7.44 8.77 11.63", "O 3.71 2.06 11.62", "O 11.34 2.20 11.61", "O -0.07 2.04 11.49", "O 5.78 11.91 11.49", "O -1.98 11.93 11.41", "O 3.79 9.01 11.40", "O -1.88 5.27 11.38", "O 5.95 5.24 11.27", "O -5.68 12.02 11.26", "O 7.46 2.29 11.06", "O 9.28 5.33 11.05", "Y -5.64 9.89 10.65", "Y 1.84 3.20 10.61", "Y 11.30 0.03 10.59", "Y 5.52 3.16 10.52", "Y 9.38 3.16 10.51", "Y 7.68 6.65 10.50", "Y 3.65 6.41 10.39", "Y 7.56 0.09 10.34", "Y 11.13 6.52 10.34", "Y -0.07 6.47 10.25", "Y 1.91 9.71 10.25", "Y -1.84 9.78 10.23", "Y -7.38 12.91 10.20", "Y -3.93 12.83 10.17", "Y 5.56 9.86 10.14", "Y -1.74 3.16 10.11", "O 1.84 7.47 9.81", "O -1.96 7.63 9.79", "O 0.10 10.87 9.78", "O 3.54 4.25 9.73", "O 9.40 7.86 9.64", "O 9.58 0.94 9.64", "O 0.19 4.20 9.59", "O -3.87 10.64 9.59", "O 3.73 11.07 9.58", "O 12.99 1.03 9.47", "O 7.54 10.71 9.45", "O 1.87 1.28 9.44", "O 5.82 3.31 8.39", "O 7.43 6.28 8.39", "O 9.18 3.39 8.37", "O 3.93 6.64 8.14", "O 11.25 6.24 8.14", "O 7.26 0.11 8.14", "O -0.14 6.56 7.98", "O 1.87 9.55 7.97", "O 5.41 9.51 7.96", "O -1.70 9.80 7.95", "O -3.52 12.89 7.93", "O -1.93 3.47 7.92", "Y 0.19 10.97 7.50", "Y -2.10 7.64 7.50", "Y 1.91 7.33 7.50", "Y 3.98 4.43 7.49", "Y 9.32 7.32 7.46", "Y 9.15 1.25 7.46", "Y -3.70 10.74 7.31", "Y 3.67 10.80 7.30", "Y 0.03 4.38 7.30", "Y 7.48 4.32 7.28", "Y 5.58 1.33 7.24", "Y 11.01 4.18 7.23", "Y 5.83 7.44 7.23", "Y 7.23 10.74 7.12", "Y 13.19 1.31 7.11", "Y 2.04 0.89 7.11", "O 5.38 12.08 6.70", "O -5.68 11.55 6.70", "O 0.30 2.26 6.69", "O 2.06 5.17 6.64", "O 1.98 12.16 6.63", "O -4.03 8.59 6.63", "O 3.64 2.43 6.51", "O 11.06 1.94 6.50", "O 7.75 8.60 6.50", "O 5.67 5.25 6.30", "O 9.19 5.42 6.30", "O 7.56 2.30 6.30", "O -0.12 10.62 5.30", "O 1.77 7.75 5.30", "O -1.66 7.54 5.30", "O 3.69 10.46 5.12", "O -0.26 4.53 5.12", "O -3.43 10.92 5.12", "O 5.48 0.80 5.09", "O 5.43 7.81 5.09", "O 11.53 4.34 5.09"]}, "run_times": ["r²SCAN+rVV10 relaxation of the starting surface in our DFT code, with other functionals' single points (138 atoms): 993 s on 16 vCPUs (AMD EPYC).", "r²SCAN+rVV10 relaxations of a gas in our DFT code, with other functionals' single points, 3 runs (2 to 4 atoms): 286 to 1,851 s each on 8 vCPUs (AMD EPYC, Intel Xeon).", "r²SCAN+rVV10 relaxations with the treatment undone, in our DFT code (138 atoms): 223 s on 16 vCPUs (AMD EPYC 9755).", "HSE06 single points in our DFT code, from r²SCAN+rVV10's states, 2 runs (138 to 150 atoms): 5,564 to 6,453 s each on 32 vCPUs (Intel Xeon).", "basin hopping on the learned potentials PET-MAD-XS and PET-MAD-S (1.6), 2 runs (150 atoms): 5,777 to 5,949 s each on 16 vCPUs (AMD EPYC).", "random changes to structures, with no calculation: 9 s on 4 vCPUs (AMD EPYC).", "relaxations with a learned potential, and not DFT, 2 runs (150 atoms): 2 to 25 s each on one shared H100.", "r²SCAN+rVV10 relaxations of a coverage's candidates in our DFT code, with other functionals' single points (150 atoms): 6,064 s on 16 vCPUs (Intel Xeon).", "r²SCAN+rVV10 relaxations of the surfaces that products leave behind, in our DFT code, with other functionals' single points (147 atoms): 6,038 s on 16 vCPUs (AMD EPYC 9755)."]}